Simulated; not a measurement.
{"formula": "RbAgPaTe3", "space_group": "Cmcm", "property": "electric field gradients and quadrupole couplings", "method": {"name": "r²SCAN+rVV10", "program": "dft", "known_error": "In our tests on 74 crystals, none a known magnet or with a U, 83 quadrupole couplings lay typically 10% from the measured ones, but small ones can be far off, and in four salts with nearly degenerate d orbitals Fe's Mössbauer splittings were mostly 1.6 to 3 times too large."}, "notes": ["The gradients are for atoms at rest. Vzz is the tensor's principal value of largest size. A coupling is the size of eQVzz/h, for the isotope's tabulated quadrupole moment Q (Stone, IAEA, INDC(NDS)-0833, 2021). A site's number counts its element's sites in the structure's order.", "Spin–orbit coupling is left out, which can move the gradients at and beside Pa and Te. In our tests it moved some heavy elements' by next to nothing, and Bi's in Bi₂Se₃ by over half.", "The gradients are those of the magnetic state, whose order, uneven filling of the orbitals or slight distortion can give a site a gradient or an asymmetry that the structure's symmetry forbids. Where it makes a site's atoms differ, the largest is given. An NQR line leaves out the hyperfine field of that order, which would split it.", "The remaining notes are on the crystal's structure and ground state.", "Few compounds of Pa have been made, so a missing competing phase is likelier than usual.", "A partly filled 5f shell has several states in r²SCAN, and a calculation can end in one that is up to 0.1 eV per atom above the lowest, with another gap and another ranking of the magnetic orders.", "With moments on an open 5f shell, the gap in r²SCAN+rVV10 was typically one to two thirds of HSE06's in our tests, both without spin–orbit coupling, which may narrow them.", "With spin–orbit coupling a gap in r²SCAN+rVV10 is usually too narrow, so it needn't be nearer the real one than the gap without.", "r²SCAN+rVV10 can choose the wrong magnetic order, or give one to a crystal that really has none."], "caution": "Some of these results are doubtful; see the notes after them.", "values": {"sites": {"Rb": {"Vzz_1e21_V_per_m2": 0.55, "asymmetry": 0.51, "Vzz_axis": "along a", "isotope": "87Rb", "quadrupole_coupling_size_MHz": 1.77, "highest_NQR_line_MHz": 0.92}, "Ag": {"Vzz_1e21_V_per_m2": -1.63, "asymmetry": 0.32}, "Pa": {"Vzz_1e21_V_per_m2": null}, "Te1": {"Vzz_1e21_V_per_m2": 9.5, "asymmetry": 0.99}, "Te2": {"Vzz_1e21_V_per_m2": 15.6, "asymmetry": 0.14}}}, "structure": {"cell": {"a": 4.496, "b": 15.778, "c": 11.599}, "sites": [["Rb", "4c", 0, 0.2489, 0.25], ["Ag", "4c", 0, 0.5374, 0.25], ["Pa", "4a", 0, 0, 0], ["Te", "4c", 0, 0.93, 0.25], ["Te", "8f", 0, 0.3681, 0.5476]], "relaxed_in": "r²SCAN+rVV10", "starting_structure": "a calculated one from the Open Quantum Materials Database"}, "ground_state": {"method": "r²SCAN+rVV10", "program": "dft", "energy_above_hull_meV_per_atom": 0, "magnetic_order": "antiferromagnetic"}, "notes_on_the_results": {"notes": ["In 10²¹ V/m², Vzz comes out as +7.3 (asymmetry 0.16) at Pa. That isn't given as a value, since the f shell may be partly filled, and this calculation can't be relied on for which of its orbitals are filled.", "Where the asymmetry is near 1, Vzz's sign and axis say little.", "The remaining notes are on the crystal's structure and ground state.", "The ground state's moments on protactinium are the spins alone, without the orbital moments that spin–orbit coupling brings. The real moments on protactinium, and their order, may be quite different, or they may vanish.", "The ground state's band edges weren't searched for again with spin–orbit coupling, so its gap with that may be too wide."]}, "run_times": {"this_property": ["r²SCAN+rVV10 single point with electric field gradients (24 atoms, 60 k-points, spin-polarised): 13 min on 32 vCPUs (Intel Xeon)."]}}